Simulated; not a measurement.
{"formula": "La8Bi3Sb3", "space_group": "C2", "property": "electric field gradients and quadrupole couplings", "method": {"name": "r²SCAN+rVV10", "program": "dft", "known_error": "In our tests on 74 crystals, none a known magnet or with a U, 83 quadrupole couplings lay typically 10% from the measured ones, but small ones can be far off, and in four salts with nearly degenerate d orbitals Fe's Mössbauer splittings were mostly 1.6 to 3 times too large."}, "notes": ["The gradients are for atoms at rest. Vzz is the tensor's principal value of largest size. A coupling is the size of eQVzz/h, for the isotope's tabulated quadrupole moment Q (Stone, IAEA, INDC(NDS)-0833, 2021, and for Bi arXiv:2503.19488). A site's number counts its element's sites in the structure's order. The gradients are calculated with harder PAW data than usual, which can change the gradients at elements other than Bi by about a tenth.", "Spin–orbit coupling is left out, which can move the gradients at and beside Bi and Sb. In our tests it moved some heavy elements' by next to nothing, and Bi's in Bi₂Se₃ by over half.", "The gradients are those of the magnetic state, whose order, uneven filling of the orbitals or slight distortion can give a site a gradient or an asymmetry that the structure's symmetry forbids. Where it makes a site's atoms differ, the largest is given. An NQR line leaves out the hyperfine field of that order, which would split it."], "caution": "The crystal's structure or ground state is in some doubt; see the notes after the results.", "structure": {"cell": {"a": 13.811, "b": 9.764, "c": 9.751, "beta": 134.88}, "sites": [["La", "4c", 0.0729, 0, 0.395], ["La", "4c", 0.0751, 0.3627, 0.2596], ["La", "4c", 0.1744, 0.6094, 0.7402], ["La", "4c", 0.1808, 0.7539, 0.1128], ["Bi", "2a", 0, 0.0605, 0], ["Bi", "4c", 0.2481, 0.4309, 0.1209], ["Sb", "2b", 0, 0.3029, 0.5], ["Sb", "4c", 0.1235, 0.6821, 0.3717]], "relaxed_in": "r²SCAN+rVV10", "starting_structure": "a calculated one from the Materials Project"}, "values": {"sites": {"La1": {"Vzz_1e21_V_per_m2": -4.46, "asymmetry": 0.24, "isotope": "139La", "quadrupole_coupling_size_MHz": 22.2, "highest_NQR_line_MHz": 4.73}, "La2": {"Vzz_1e21_V_per_m2": -3.96, "asymmetry": 0.59, "isotope": "139La", "quadrupole_coupling_size_MHz": 19.7, "highest_NQR_line_MHz": 4.07}, "La3": {"Vzz_1e21_V_per_m2": -4.46, "asymmetry": 0.57, "isotope": "139La", "quadrupole_coupling_size_MHz": 22.2, "highest_NQR_line_MHz": 4.6}, "La4": {"Vzz_1e21_V_per_m2": -3.94, "asymmetry": 0.28, "isotope": "139La", "quadrupole_coupling_size_MHz": 19.6, "highest_NQR_line_MHz": 4.18}, "Bi1": {"Vzz_1e21_V_per_m2": 14.1, "asymmetry": 0.32, "Vzz_axis": "along b", "isotope": "209Bi", "quadrupole_coupling_size_MHz": 144, "highest_NQR_line_MHz": 23.8}, "Bi2": {"Vzz_1e21_V_per_m2": 14.2, "asymmetry": 0.18, "Vzz_axis": "along c", "isotope": "209Bi", "quadrupole_coupling_size_MHz": 145, "highest_NQR_line_MHz": 24.1}, "Sb1": {"Vzz_1e21_V_per_m2": 7.81, "asymmetry": 0.25, "isotope": "121Sb", "quadrupole_coupling_size_MHz": 103, "highest_NQR_line_MHz": 30.4}, "Sb2": {"Vzz_1e21_V_per_m2": 7.97, "asymmetry": 0.11, "isotope": "121Sb", "quadrupole_coupling_size_MHz": 105, "highest_NQR_line_MHz": 31.3}}}, "ground_state": {"method": "r²SCAN+rVV10", "program": "dft", "energy_above_hull_meV_per_atom": 13, "magnetic_order": "ferromagnetic", "kind_of_order_is_decided_in_this_method": false}, "notes_on_the_results": {"notes": ["By Löwdin's projections, Bi1's p orbital along the axis of Vzz holds 1.25 electrons, and the two across it 1.25 each on average; Bi2's p orbital along the axis of Vzz holds 1.25 electrons, and the two across it 1.26 each on average. These counts move charge from anions to cations, so they compare only between sites with like neighbours, and to about 0.03 electron. In our tests an imbalance of under 0.2 electron followed the gradient poorly.", "At La1, La2, La3, La4, Sb1 and Sb2, a coarser mesh of k-points may change the gradient by up to a quarter, or by 0.04 × 10²¹ V/m² where it is small.", "The remaining notes are on the crystal's structure and ground state.", "The magnetic order is undecided, since the lowest states are too close to rank with confidence. DFT often gives a metal weak moments that the real one lacks, so this one's may not be real."]}, "run_times": {"this_property": ["r²SCAN+rVV10 single point with electric field gradients, 2 runs (14 atoms, spin-polarised, 800 eV cutoff): 3.5 min (192 k-points) and 22 min (448 k-points) on 16 vCPUs (AMD EPYC).", "r²SCAN+rVV10 single point (14 atoms, 192 k-points, spin-polarised): 2.0 min on 16 vCPUs (AMD EPYC).", "Together these used 7.4 vCPU-hours."]}}